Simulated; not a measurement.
{"formula": "TiTaMoRh", "space_group": "F-43m", "property": "optical response and colour of a metal", "method": {"name": "r²SCAN", "program": "dft", "known_error": "In our tests on 21 metals, its reflectance near 633 nm missed the measured one by 4 percentage points in the median, but by 19 to 28 in copper, TiN and AuAl₂, and in an earlier test by 38 in VN."}, "notes": ["The spectrum is that of independent particles, without local fields or spin–orbit coupling. The free electrons' damping isn't calculated, but taken as 0.1 eV. The transitions between bands are smeared by 0.1 eV, and their lifetimes, which would smooth peaks and dips, are left out.", "A reflectance is a flat surface's at normal incidence, and the colour is that of its mirror reflection in daylight. They and ε are means over polarisations. The film is free-standing and has that mean ε, and the sunlight is AM1.5G. The sphere is far smaller than the wavelength, and a value for a range is a mean over photon energy. The dip is the lowest clear local minimum from 390 to 750 nm, and its place is only rough.", "The lowest plasmon is taken as the first energy at which ε₁ rises through zero with an ε₂ under 2, or under 5 if that zero is sharp. The strongest peak of energy loss can lie far higher. Over 8 eV ε₁ often grazes zero, so the plasmon can be many eV wide, and another zero could have counted. Its energy hasn't been tested against measurement."], "values": {"unscreened_plasma_energy_of_free_electrons_eV": 3.93, "lowest_plasmon_eV": 10.58, "interband_onset_eV": null, "reflectance_percent": {"450 nm": 65, "550 nm": 66, "633 nm": 57, "650 nm": 57}, "permittivity_at_633_nm": {"ε1": 16, "ε2": 33}, "dip_in_reflectance": {"wavelength_nm": 690, "reflectance_percent": 57}, "interband_ε2": {"0.5 eV": 27, "0.75 eV": 42, "1 eV": 46, "1.25 eV": 38, "1.5 eV": 43, "2 eV": 33, "3 eV": 24, "5 eV": 15}, "colour_CIELAB": {"L*": 84, "a*": -6, "b*": -1, "C*": 6}, "sunlight_absorbed_by_an_opaque_piece_percent": 38, "daylight_through_a_10_nm_film_percent": 8, "absorption_of_a_small_sphere_in_water_um2_per_um3": {"400 to 700 nm": 7.5, "700 to 1350 nm": 3.0}, "mean_interband_ε2_from_800_to_2500_nm": 40}, "structure": {"cell": {"a": 6.298}, "sites": [["Ti", "4a", 0, 0, 0], ["Ta", "4b", 0.5, 0.5, 0.5], ["Mo", "4c", 0.25, 0.25, 0.25], ["Rh", "4d", 0.75, 0.75, 0.75]], "relaxed_in": "r²SCAN", "starting_structure": "a calculated one from the Alexandria database"}, "ground_state": {"method": "r²SCAN", "program": "dft", "energy_above_hull_meV_per_atom": 25, "magnetic_order": "none"}, "notes_on_the_results": {"notes": ["The mean ε₁ first rises through zero at 0.53 eV, but with an ε₂ of 38 that is too damped to count as a plasmon. The lowest zero that is sharp, or has little loss, is the plasmon at 10.58 eV.", "Up to 8 eV, the mean ε₂ of the transitions between bands has local peaks of 51 at 0.9 eV and 52 at 2.3 eV. It is already over 1 at 0.3 eV, the lowest energy that is looked at, so no onset is given. A clear window, in which it stays under 1 just above the plasmon, is looked for only where the plasmon lies under 5 eV.", "The absorption of a small sphere of it in water has no strong, clear peak between 0.5 and 5 eV, but rises to 36 μm² per μm³ by 5 eV. The sphere's plasmon needs ε₁ near −3.5 and a small ε₂."]}, "run_times": {"this_property": ["r²SCAN single point with independent-particle optics (4 atoms, 1,024 k-points, 69 bands, k·p interpolation between the k-points): 31 s on 4 vCPUs (AMD EPYC)."]}}